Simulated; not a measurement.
{"formula": "Na2Sb5O3(SCN)2F9", "space_group": "P-1", "property": "Bader charges", "method": {"name": "r²SCAN+rVV10, with Bader's analysis of the density", "program": "our DFT code", "known_error": "In our tests on over 100 crystals, our DFT code's and VASP's mean charges of an element differed by 0.01 e in the median, and by about 0.3 e at most, in perchlorates, where our DFT code's match a calculation with all the electrons."}, "notes": ["Sites are numbered by element in the order of the structure's list, and are given only where an element's atoms differ by 0.05 e or more.", "A Bader charge is not an oxidation state: in a salt it's usually smaller, and in an alloy it also counts how the atoms share the space.", "Our own script averages the atoms' charges, and gives any maximum of the density on a bond between two like atoms of a non-metal or metalloid to those atoms.", "The values leave out spin–orbit coupling.", "The remaining notes are on the crystal's structure and ground state.", "The gap in r²SCAN+rVV10 is typically 20 to 30% too narrow, by our tests."], "values": {"mean_charges_e": {"Na": 0.92, "Sb": 2.1, "C": 0.48, "O": -1.29, "N": -1.46, "S": 0.24, "F": -0.78}, "charges_of_unlike_sites_e": {"Sb1": 2.13, "Sb2": 2.07, "Sb3": 2.07, "Sb4": 2.21, "Sb5": 2.04, "S1": 0.26, "S2": 0.21}, "mean_basin_volumes_Å3": {"Na": 8.5, "Sb": 19.0, "C": 10.7, "O": 13.2, "N": 17.9, "S": 27.5, "F": 14.7}}, "structure": {"cell": {"a": 6.926, "b": 9.351, "c": 13.028, "alpha": 74.77, "beta": 79.04, "gamma": 82.22}, "sites": [["Na", "2i", 0.1129, 0.2783, 0.0329], ["Na", "2i", 0.3287, 0.8536, 0.0777], ["Sb", "2i", 0.0339, 0.4325, 0.7655], ["Sb", "2i", 0.2273, 0.0785, 0.2945], ["Sb", "2i", 0.295, 0.0458, 0.7733], ["Sb", "2i", 0.4446, 0.6419, 0.882], ["Sb", "2i", 0.4528, 0.6566, 0.3576], ["C", "2i", 0.0426, 0.286, 0.5458], ["C", "2i", 0.2618, 0.7361, 0.6243], ["O", "2i", 0.2732, 0.2998, 0.7311], ["O", "2i", 0.4419, 0.8779, 0.3052], ["O", "2i", 0.5056, 0.8598, 0.7728], ["N", "2i", 0.0994, 0.7282, 0.3868], ["N", "2i", 0.2661, 0.6069, 0.6669], ["S", "2i", 0.2631, 0.9104, 0.566], ["S", "2i", 0.2452, 0.3019, 0.46], ["F", "2i", 0.0275, 0.7594, 0.1196], ["F", "2i", 0.1298, 0.4766, 0.8858], ["F", "2i", 0.1494, 0.2889, 0.205], ["F", "2i", 0.1809, 0.0298, 0.162], ["F", "2i", 0.1983, 0.7801, 0.9029], ["F", "2i", 0.3059, 0.5367, 0.0344], ["F", "2i", 0.3633, 0.0523, 0.913], ["F", "2i", 0.3832, 0.6435, 0.222], ["F", "2i", 0.4473, 0.2642, 0.0246]], "relaxed_in": "r²SCAN+rVV10", "starting_structure": "a calculated one from the Materials Project"}, "ground_state": {"method": "r²SCAN+rVV10", "program": "our DFT code", "energy_above_hull_meV_per_atom": 78, "magnetic_order": "none"}, "run_times": {"this_property": ["Our DFT code, r²SCAN+rVV10 single point with Bader charges (50 atoms, 60 k-points): 78 s on 16 vCPUs (AMD EPYC)."]}}